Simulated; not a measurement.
{"material": "amorphous Si₄₀N₃₀C₁₉H₁₁ at 2.540 g/cm³", "family": "covalent amorphous films", "design": {"base": "Si", "second": "H", "second_percent": 11, "third": "N", "third_percent": 30, "fourth": "C", "fourth_percent": 19, "packing": 92}, "nominal_atomic_percent": {"C": 19.0, "H": 11.0, "N": 30.0, "Si": 40.0}, "method": "One cell of this glass, which learned potentials quenched from the melt and DFT then relaxed. One cell's values scatter about the glass's. Springs hindered gas molecules from forming while it was hot, and where there is Si they also hinder any O from bonding to C or H. The density is an input. So fast a quench leaves far more dangling bonds than a real film has, and the composition may really crystallise or unmix. VASP then calculated the cells in r²SCAN+rVV10 at one k-point, without spin. A cell counts as relaxed if no force is over 0.15 eV/Å. A learned potential proposes how the ions follow a strain or a field, and directions in which it slides are pinned. That can leave one cell's modulus a fifth too high. The moduli are Voigt's averages, an upper bound. Neighbours are counted within 0.4 Å of the sum of their covalent radii but not across four-membered rings, and their means are over the atoms other than hydrogen. The mean bond length averages each kind of bond's median, and leaves out bonds to hydrogen. The formation energy is from the elements' crystals and molecules, whose runs had their own cutoff and k-meshes, with no correction. The electrons' responses are plain r²SCAN's. The spectrum is of independent electrons on a finer mesh, with the empty bands raised by HSE06's shift. The index is at 633 nm, from ε∞ in a finite field, with that spectrum's dispersion. A defect's absorption can pull a cell's index below √ε∞.", "check_against_measurements": {"summary": "Against measurements on deposited films, at their measured densities, this method's mean error, and its root-mean-square error in a change, were: Young's modulus 15% high and 31% (9 cases, and 4 with no value); index 31% high and 76% (10 cases, and 7 with no value); dielectric constant κ 4% low and 23% (13 cases, and 1 with no value). Over amorphous materials of all sorts, they were 1% high and 2% for 50 bond lengths, and 1% high and 13% for 53 coordination numbers. The index did no better than predicting no change. No formation energy or thermal conductivity was compared.", "properties": {"Young's modulus": {"bar": "missed, with an error in a change of 31%, against a bar of 22% and 143% for predicting no change", "least_change_taken_as_resolved": "37%"}, "dielectric constant κ": {"bar": "missed, with an error in a change of 23%, against a bar of 15% and 40% for predicting no change", "least_change_taken_as_resolved": "27%"}, "mean bond length": {"bar": "missed, with an error in a change of 2.7% among films, against a bar of 2% and 22% for predicting no change", "least_change_taken_as_resolved": "4%"}, "mean coordination number": {"bar": "missed, with an error in a change of 13% (15% among films), against a bar of 10% and 69% for predicting no change", "least_change_taken_as_resolved": "17%"}}, "failed": {"refractive index": "an error in a change of 76%, against a bar of 3.5% and 18% for predicting no change"}}, "atoms_in_the_cell": {"C": 20, "H": 12, "N": 32, "Si": 43}, "density_g_per_cm3": 2.54, "youngs_modulus_gpa": 205.873, "mean_coordination": 3.558, "mean_bond_length_angstrom": 1.832, "formation_energy_ev_per_atom": -0.443, "pressure_gpa": -7.758, "bulk_modulus_gpa": 109.316, "shear_modulus_gpa": 86.784, "failures": [], "structure_from_the_learned_potential": {"cubic_cell_side_angstrom": 10.765, "positions_angstrom": {"C": [[2.73, 8.247, 10.142], [10.467, 10.327, 7.747], [7.528, 5.824, 7.17], [7.608, 6.124, 10.456], [8.167, 10.637, 9.84], [9.035, 4.587, 5.215], [4.746, 0.072, 6.343], [8.933, 8.635, 1.522], [5.408, 6.56, 2.139], [3.183, 10.526, 3.469], [8.515, 2.324, 7.922], [8.95, 5.064, 1.901], [5.683, 8.012, 8.753], [2.888, 0.299, 8.768], [8.025, 2.596, 0.351], [4.835, 7.342, 5.117], [0.161, 6.646, 0.574], [10.737, 0.825, 2.103], [5.456, 1.39, 9.251], [1.343, 5.146, 6.413]], "H": [[6.491, 5.775, 6.792], [0.66, 4.602, 3.866], [4.159, 10.553, 2.959], [5.254, 2.294, 8.639], [5.317, 3.094, 1.245], [5.446, 7.605, 5.992], [6.862, 4.417, 3.628], [6.347, 8.903, 3.091], [4.355, 4.889, 4.527], [6.435, 8.94, 0.407], [2.186, 4.429, 6.464], [10.017, 4.899, 2.084]], "N": [[1.103, 9.037, 2.259], [5.571, 2.678, 2.144], [10.497, 7.315, 3.577], [2.826, 0.463, 0.596], [0.388, 9.623, 10.494], [3.911, 4.627, 3.651], [1.73, 6.268, 5.542], [2.546, 7.178, 2.833], [1.919, 8.598, 5.136], [2.713, 2.412, 2.498], [9.861, 4.283, 9.664], [0.597, 2.26, 7.608], [5.841, 9.305, 8.499], [0.438, 7.382, 8.494], [8.318, 2.282, 3.241], [4.631, 5.899, 10.001], [1.85, 5.225, 9.472], [8.79, 10.016, 3.852], [3.155, 6.921, 7.596], [10.542, 1.512, 9.965], [0.63, 3.519, 0.874], [3.278, 3.097, 10.514], [7.757, 7.304, 4.278], [7.067, 0.225, 1.911], [8.456, 8.236, 8.396], [9.907, 1.216, 5.338], [9.919, 7.53, 6.105], [2.916, 5.01, 1.248], [6.29, 3.519, 6.269], [4.345, 2.084, 4.654], [7.72, 10.492, 6.808], [1.943, 1.001, 5.947]], "Si": [[0.575, 2.117, 5.832], [7.384, 6.893, 8.695], [0.577, 7.46, 5.091], [4.198, 2.986, 3.233], [8.292, 4.102, 3.519], [10.272, 2.133, 0.767], [7.089, 10.202, 3.485], [0.459, 4.922, 10.535], [1.444, 0.673, 7.608], [3.11, 7.312, 5.841], [7.605, 9.801, 0.719], [6.44, 0.033, 5.651], [0.913, 7.285, 2.22], [9.469, 0.923, 3.682], [5.876, 6.282, 0.465], [7.84, 3.917, 6.758], [9.025, 6.789, 0.939], [0.143, 4.271, 5.223], [2.216, 0.79, 2.198], [8.476, 4.388, 0.125], [7.17, 1.98, 1.919], [2.296, 3.417, 1.222], [4.678, 0.006, 8.129], [10.067, 10.681, 9.523], [1.6, 6.132, 7.985], [8.562, 6.427, 5.664], [5.773, 2.15, 5.593], [2.369, 9.973, 10.235], [10.598, 9.778, 1.459], [3.644, 1.488, 10.108], [3.682, 5.912, 2.507], [6.021, 7.201, 3.764], [10.124, 2.736, 8.755], [3.322, 4.847, 10.337], [10.043, 8.339, 7.636], [3.439, 0.652, 5.152], [0.969, 7.848, 10.093], [9.151, 0.733, 6.836], [7.447, 1.632, 9.533], [9.005, 8.29, 3.408], [3.956, 7.348, 9.112], [2.367, 8.867, 3.484], [7.568, 9.7, 8.344]]}}, "structure_relaxed_by_dft": {"cubic_cell_side_angstrom": 10.765, "positions_angstrom": {"C": [[2.736, 8.264, 10.143], [10.466, 10.324, 7.746], [7.561, 5.804, 7.183], [7.613, 6.131, 10.472], [8.167, 10.639, 9.841], [9.067, 4.585, 5.214], [4.706, 10.697, 6.326], [8.936, 8.649, 1.521], [5.402, 6.549, 2.156], [3.179, 10.519, 3.462], [8.509, 2.333, 7.911], [8.958, 5.076, 1.901], [5.683, 8.014, 8.732], [2.871, 0.318, 8.772], [8.032, 2.597, 0.343], [4.824, 7.345, 5.127], [0.161, 6.643, 0.576], [10.751, 0.829, 2.118], [5.448, 1.38, 9.245], [1.34, 5.133, 6.413]], "H": [[6.516, 5.755, 6.815], [0.674, 4.612, 3.847], [4.142, 10.555, 2.921], [5.232, 2.288, 8.631], [5.335, 3.136, 1.263], [5.428, 7.673, 5.99], [6.876, 4.458, 3.632], [6.405, 8.892, 3.018], [4.356, 4.875, 4.552], [6.434, 8.936, 0.414], [2.173, 4.404, 6.454], [10.023, 4.914, 2.106]], "N": [[1.095, 9.023, 2.264], [5.575, 2.691, 2.153], [10.482, 7.327, 3.583], [2.801, 0.47, 0.593], [0.399, 9.63, 10.494], [3.911, 4.617, 3.672], [1.72, 6.264, 5.545], [2.547, 7.182, 2.828], [1.918, 8.593, 5.136], [2.706, 2.41, 2.517], [9.865, 4.289, 9.658], [0.578, 2.259, 7.587], [5.839, 9.293, 8.505], [0.438, 7.376, 8.502], [8.33, 2.296, 3.221], [4.63, 5.899, 10.016], [1.857, 5.229, 9.481], [8.756, 10.038, 3.853], [3.14, 6.914, 7.601], [10.537, 1.517, 9.956], [0.629, 3.522, 0.876], [3.278, 3.1, 10.525], [7.753, 7.302, 4.296], [7.068, 0.243, 1.903], [8.476, 8.234, 8.406], [9.916, 1.231, 5.33], [9.919, 7.533, 6.112], [2.918, 5.005, 1.262], [6.324, 3.548, 6.182], [4.362, 2.053, 4.666], [7.709, 10.49, 6.814], [1.95, 0.999, 5.947]], "Si": [[0.601, 2.117, 5.811], [7.42, 6.876, 8.699], [0.571, 7.46, 5.096], [4.198, 2.971, 3.254], [8.305, 4.108, 3.516], [10.285, 2.137, 0.774], [7.046, 10.203, 3.475], [0.463, 4.931, 10.539], [1.429, 0.668, 7.609], [3.093, 7.315, 5.849], [7.603, 9.806, 0.72], [6.416, 0.025, 5.662], [0.901, 7.277, 2.226], [9.469, 0.93, 3.675], [5.88, 6.249, 0.489], [7.874, 3.907, 6.727], [9.031, 6.798, 0.954], [0.161, 4.267, 5.201], [2.197, 0.788, 2.208], [8.484, 4.387, 0.12], [7.17, 1.989, 1.909], [2.293, 3.413, 1.241], [4.639, 0.018, 8.096], [10.064, 10.683, 9.52], [1.587, 6.119, 7.991], [8.579, 6.419, 5.663], [5.81, 2.155, 5.566], [2.349, 9.987, 10.227], [10.605, 9.786, 1.468], [3.631, 1.49, 10.108], [3.672, 5.905, 2.527], [6.025, 7.154, 3.807], [10.122, 2.74, 8.744], [3.323, 4.84, 10.349], [10.057, 8.349, 7.64], [3.452, 0.609, 5.161], [0.976, 7.851, 10.099], [9.148, 0.742, 6.829], [7.442, 1.638, 9.523], [8.99, 8.309, 3.421], [3.935, 7.341, 9.112], [2.368, 8.866, 3.478], [7.584, 9.695, 8.348]]}}, "run_times": ["melt and quenches on learned NEPs in LAMMPS, and an anneal on PET-MAD-S 1.6, 6 runs (106 to 108 atoms): 2,938 to 7,627 s each on 4 vCPUs (AMD EPYC, Intel Xeon).", "r²SCAN+rVV10 relaxation in VASP, 6 runs (106 to 108 atoms): 250 to 1,441 s each on 16 vCPUs (AMD EPYC, Intel Xeon).", "r²SCAN response to a field in VASP, 3 runs (107 to 108 atoms): 768 to 2,772 s each on 16 vCPUs (AMD EPYC).", "r²SCAN+rVV10 force constants in VASP, 3 runs (107 to 108 atoms): 431 to 904 s each on 16 vCPUs (AMD EPYC, Intel Xeon).", "r²SCAN+rVV10 elastic constants in VASP, 6 runs (106 to 108 atoms): 619 to 1,175 s each on 16 vCPUs (AMD EPYC, Intel Xeon).", "HSE06 levels in VASP, 4 runs (107 to 108 atoms): 88 to 128 s each on 16 vCPUs (AMD EPYC, Intel Xeon).", "r²SCAN optical spectrum in VASP, 4 runs (107 to 108 atoms): 258 to 468 s each on 16 vCPUs (AMD EPYC, Intel Xeon).", "r²SCAN response to a field in VASP, with no result: 100 s on 16 vCPUs (AMD EPYC)."]}